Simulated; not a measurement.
{"formula": "Cs2SnI6", "space_group": "Fm-3m", "property": "Seebeck coefficient against doping and temperature", "of": {"carriers": "holes"}, "method": {"name": "Boltzmann equation at a constant relaxation time, on r²SCAN's bands with spin–orbit coupling and without rVV10", "program": "The DFT code and BoltzTraP2 26.3.1", "known_error": "In our tests on 18 doped crystals with gaps under 1 eV in r²SCAN, it missed 76 measured coefficients by 24 μV/K in the median, and nine in ten by under 100."}, "notes": ["BoltzTraP2 interpolated the bands from 31 k-points that symmetry leaves distinct, and misses further points near the edges by about 1 meV.", "The undoped values hang on the gap, and the coefficient above all on the assumption that electrons and holes have the same relaxation time.", "Each mass is that of one parabolic band with as many holes and the same conductivity or Seebeck coefficient. Those are of the holes alone, and count the undoped crystal's own among them.", "While one sign of carrier conducts, the coefficient depends on how the relaxation time changes with energy, and not on its length. The second set of values has scattering in proportion to the density of states, which in doped crystals missed measurements by more, nearly always falling short, and sometimes had the wrong sign.", "Doping only moves the Fermi level in the static crystal's bands, which is crude at 10²¹ per cm³. Phonon drag and polarons are left out, and whether the crystal can be so doped or so heated isn't calculated."], "caution": "Some of these results are doubtful; see the notes after them.", "values": {"net_doping_per_cm3": [1e+18, 1e+19, 1e+20, 1e+21], "seebeck_coefficient_microvolt_per_K": {"300 K": [388, 338, 162, 66], "600 K": [-96, 119, 256, 113], "900 K": [-93, -56, 215, 146]}, "seebeck_coefficient_with_scattering_by_density_of_states_microvolt_per_K": {"300 K": [-169, 255, 101, 2], "600 K": [-213, -227, 90, 34], "900 K": [-155, -166, -155, 44]}, "conductivity_over_relaxation_time_1e18_per_ohm_m_s": {"300 K": [0.035, 0.29, 2.7, 19], "600 K": [0.52, 0.47, 2.2, 17], "900 K": [1.8, 1.7, 2.2, 15]}, "undoped_seebeck_coefficient_microvolt_per_K": {"300 K": -195, "600 K": -115, "900 K": -96}, "undoped_seebeck_coefficient_with_scattering_by_density_of_states_microvolt_per_K": {"300 K": -370, "600 K": -208, "900 K": -154}, "undoped_conductivity_over_relaxation_time_1e18_per_ohm_m_s": {"300 K": 0.027, "600 K": 0.55, "900 K": 1.9}, "undoped_carriers_of_each_sign_per_cm3": {"300 K": 2.1e+17, "600 K": 4.9e+18, "900 K": 2e+19}, "fermi_level_below_the_valence_band_top_eV": {"300 K": [-0.1, -0.04, 0.04, 0.19], "600 K": [-0.17, -0.13, -0.01, 0.16], "900 K": [-0.22, -0.2, -0.09, 0.12]}, "conductivity_mass_in_electron_masses": {"300 K": [0.97, 0.97, 1.0, 1.4], "600 K": [1.2, 1.2, 1.3, 1.6], "900 K": [1.6, 1.6, 1.6, 1.9]}, "seebeck_mass_in_electron_masses": {"300 K": [1.4, 1.4, 1.5, 2.3], "600 K": [1.7, 1.7, 1.8, 2.1], "900 K": [1.9, 1.9, 1.9, 2.0]}, "highest_power_factor_over_relaxation_time_1e10_W_per_m_K2_s": {"300 K": 8.6, "600 K": 23, "900 K": 31}, "doping_at_that_power_factor_per_cm3": {"300 K": 1e+21, "600 K": 7e+20, "900 K": 8e+20}, "seebeck_coefficient_at_that_power_factor_microvolt_per_K": {"300 K": 66, "600 K": 134, "900 K": 158}, "with_a_coefficient_of_at_least_100_microvolt_per_K": {"highest_power_factor_over_relaxation_time_1e10_W_per_m_K2_s": {"300 K": 7.6}, "doping_at_that_power_factor_per_cm3": {"300 K": 3e+20}, "seebeck_coefficient_at_that_power_factor_microvolt_per_K": {"300 K": 100}}, "gap_of_these_bands_eV": 0.21}, "structure": {"cell": {"a": 11.613}, "sites": [["Cs", "8c", 0.25, 0.25, 0.25], ["Sn", "4a", 0, 0, 0], ["I", "24e", 0.2474, 0, 0]], "relaxed_in": "r²SCAN+rVV10", "starting_structure": "a measured one from the Crystallography Open Database"}, "ground_state": {"method": "r²SCAN+rVV10", "program": "dft", "energy_above_hull_meV_per_atom": 0, "magnetic_order": "none"}, "notes_on_the_results": {"notes": ["The undoped crystal's own electrons and holes change the coefficient by 10 μV/K or more up to 10¹⁸ per cm³ at 300 K, up to 10¹⁹ at 600 K and up to 10²⁰ at 900 K, and the second set's often at heavier doping and lower temperature too. Those values, of which some even have their sign reversed, hang on the gap, and on giving electrons and holes the same relaxation time. r²SCAN usually makes a gap too narrow. HSE06 gives these bands a gap of 0.64 eV.", "The bands have a gap of 0.21 eV, against a gap of 0.29 eV without spin–orbit coupling.", "Within 0.3 eV of their top, the valence bands have maxima at Γ (one valley, shared by 2 bands).", "The highest power factor is sought among the dopings of 10¹⁷ to 10²¹ per cm³ that give the coefficient the carriers' own sign, and leave the Fermi level within 0.5 eV of the gap. At 300 K it is still rising at one of those limits. At 300 K its coefficient is under 100 μV/K in size, so the carriers' own conduction of heat would leave a poor thermoelectric.", "The remaining notes are on the crystal's structure and ground state.", "In r²SCAN+rVV10, a gap as narrow as this crystal's is often half the real one, or less."]}, "run_times": {"this_property": ["r²SCAN single point, 2 runs (9 atoms): 6 s (3×3×3 k-mesh) and 17 s (5×5×5 k-mesh) on 4 vCPUs (Intel Xeon).", "r²SCAN single point with band energies, 2 runs (9 atoms, 4×4×4 k-mesh): 7 s (bands at 2 k-points) and 14 s (bands at 32 k-points) on 4 vCPUs (Intel Xeon).", "r²SCAN+SOC single point with band energies, 3 runs (9 atoms, 4×4×4 k-mesh): from 10 s (bands at 38 k-points) to 13 s (bands at 7 k-points) on 16 vCPUs, summing to 35 s.", "BoltzTraP2, band interpolation and Boltzmann transport (9 atoms, 9 bands, 31 irreducible k-points): 2 s on 4 vCPUs (AMD EPYC).", "BoltzTraP2, band interpolation and search for valleys (9 atoms, 9 bands, 31 irreducible k-points): 2 s on 4 vCPUs (AMD EPYC).", "Together these used 13 vCPU-minutes."]}}